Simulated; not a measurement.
{"material": "A free film of rutile (P4₂/mnm) TiO2 with (110) faces, 6 layers of cations thick, in a 2×1 cell, at its crystal's own lattice, bare, doped with 1 × (1 Hf for Ti) in the cell", "series": ["A free film of a compound in the phase rutile (P4₂/mnm) with (110) faces, 6 layers of cations thick, in a 2×1 cell, at its crystal's own lattice, bare, doped with 1 × (1 Hf for the host's cation) in the cell. What changes is the compound.", "A free film of rutile (P4₂/mnm) TiO2 with (110) faces, 6 layers of cations thick, in a 2×1 cell, at its crystal's own lattice, bare, doped with 1 × (a dopant's neutral group) in the cell. What changes is the dopant.", "A free film of TiO2, 6 layers of cations thick, with 4 in each, at its crystal's own lattice, doped with 1 × (1 Hf for Ti) in the cell. What changes is the phase and its face."], "method": "Plane-wave PAW DFT in VASP 6.6.1, with static nuclei and a 600 eV cutoff, on a neutral periodic film of Ti23HfO48 with 14 Å of vacuum and a dipole correction. It was cut from the crystal's r²SCAN+rVV10 structure (indexed on a cell of 4.584, 4.584 and 2.951 Å at 90.0°, 90.0° and 90.0°), with a face of 5.901 × 6.483 Å at 90.0°. Energies are on a 2×1 k-mesh that is shifted off Γ. Levels are on a 2×2 one with Γ, which can miss a band's edge, and so are HSE06's energies, as differences from r²SCAN+rVV10's. One-shot HSE06 is HSE06's energy and levels on r²SCAN+rVV10's orbitals, without self-consistency. There is no vibrational energy, substrate or electrode. The cell has 24 cation sites, 4 in each layer, so the dopants aren't dilute. At each depth the learned potential PET-MAD, with an electrostatic term of ours, searched their sites and surroundings, from the undoped film's r²SCAN+rVV10 structure. The dopants stay in the named layers of cations, or for an anion beside them, and anything that only balances their charge may lie about a layer further. The middle is only 2 layers under a face's, so it isn't the bulk. It is both central layers, which dopants may share, so the sign of the vacuum's step there can depend on which the search took. r²SCAN+rVV10 relaxed the lowest few, with every atom free and steps from PET-MAD, and the other functionals' values are single points on the lowest that keeps the phase, or failing that the lowest. For the solution energy the undoped film takes up 1 cation of monoclinic HfO2 and gives off 1 cation of rutile TiO2. By our own mark, a doped film keeps its phase if the bonds of the half of its cations that lie furthest from the dopants are, as vectors, within 0.16 Å of the undoped film's on average.", "known_errors": ["r²SCAN+rVV10's segregation energies, against 4 estimated from annealed surfaces (Y in ZrO2 and Al2O3, Ca in MgO and Mg in Al2O3): 143% off on average (our mark is 50%), and 3 are too large in size; 4 of 4 have the right sign. This missed our marks. Their trends across dopants, and the solution energies, are unchecked.", "The crystals' ionisation energies in HSE06, one-shot or self-consistent, against 9 from photoemission on oxides and GaN: 7% off on average (our mark is 10%), and 3 are too large in size; the changes between them are 71% off (mark 50%), and 24 of 27 go the right way. This missed our marks.", "A search with twice the effort, from another seed, found a lower form, by over 0.05 eV a cell, in 3 of 35 of the dopants' depths that keep their phase. The largest gain was 1.05 eV a cell, or 70% of their mean solution energy.", "In PBEsol, Quantum ESPRESSO's energies for each area differ from VASP's by 1.1% on average, in 82 of our bare films.", "On average over the 83 of our bare TiO2 films that had both, one-shot HSE06 differs from self-consistent HSE06 by 1.2% in the energy for each area, -0.04 eV (-0.4%) in the ionisation energy and +0.40 eV (+10.1%) in the gap.", "All these functionals put the anatase, brookite and α-PbO₂-type crystals under rutile, but calorimetry has the first two 27 and 7 meV per cation over it (Ranade et al., 2002), so comparisons of TiO2's phases are biased against rutile.", "A dopant's own empty level may be further off. One-shot gaps are wider than self-consistent ones by 10% in TiO2, 32% in CeO2, and within 5% of them in our other compounds that had both.", "A doped film often has several nearly tied forms, and which is lowest can change the vacuum's step by 1 eV, or as much as its whole size."], "thickness_at_the_crystal's_density_nm": 1.94, "segregation_energy_eV_per_Hf": {"about": "The film's energy with the dopants there, over that with them in its middle.", "in the top layer": {"r²SCAN+rVV10": 0.112, "r²SCAN": 0.101, "PBEsol": 0.1, "LDA": 0.109, "one-shot HSE06": 0.099, "methods_agree_on_the_sign": "yes"}, "in the second layer": {"r²SCAN+rVV10": -0.039, "r²SCAN": -0.042, "PBEsol": -0.036, "LDA": -0.027, "one-shot HSE06": -0.042, "methods_agree_on_the_sign": "too close to tell"}}, "about_the_edges": "Against the vacuum beside each face. The film's own edges are its last filled and first empty levels, wherever in the film they lie.", "the_undoped_film's_own_edges_eV": {"r²SCAN+rVV10": {"top": {"ionisation_energy": 7.62, "electron_affinity": 5.25}, "bottom": {"ionisation_energy": 7.62, "electron_affinity": 5.26}, "gap": 2.36}, "one-shot HSE06": {"top": {"ionisation_energy": 8.31, "electron_affinity": 4.34}, "bottom": {"ionisation_energy": 8.31, "electron_affinity": 4.35}, "gap": 3.97}}, "about_the_sites": "Coordinations are Hoppe's effective ones, with their weighted bond lengths, and charges are Bader's.", "with_the_dopants": {"in the top layer": {"search": "PET-MAD relaxed 177 starts, of which 0 left the phase, and r²SCAN+rVV10 relaxed 2. Of PET-MAD's starts, 3 came from the forms that like dopants or hosts take. The others ended +0.06 eV from this one.", "r²SCAN+rVV10_change_in_the_bonds_far_from_them_A": 0.0, "that_change_in_each_layer_from_the_top_A": [0.07, 0.01, 0.0, 0.0, 0.0, 0.0], "solution_energy_eV_per_Hf": {"r²SCAN+rVV10": 0.698, "r²SCAN": 0.672, "PBEsol": 0.656, "LDA": 0.623, "one-shot HSE06": 0.603, "methods_agree_on_the_sign": "yes"}, "change_from_the_undoped_film_in_the_top's_vacuum_over_the_bottom's_eV": {"r²SCAN+rVV10": 0.22, "r²SCAN": 0.22, "PBEsol": 0.2, "LDA": 0.19}, "the_film's_own_edges_eV": {"r²SCAN+rVV10": {"top": {"ionisation_energy": 7.85, "electron_affinity": 5.49}, "bottom": {"ionisation_energy": 7.64, "electron_affinity": 5.27}, "gap": 2.36}, "one-shot HSE06": {"top": {"ionisation_energy": 8.54, "electron_affinity": 4.57}, "bottom": {"ionisation_energy": 8.33, "electron_affinity": 4.36}, "gap": 3.97}}, "r²SCAN+rVV10_sites": [{"what": "Hf", "depth_under_the_top_layer_A": -0.23, "coordination": 5.8, "bond_A": 2.042, "bader_charge_e": 2.61}]}, "in the second layer": {"search": "PET-MAD relaxed 176 starts, of which 0 left the phase, and r²SCAN+rVV10 relaxed 2. Of PET-MAD's starts, 2 came from the forms that like dopants or hosts take. The others ended +0.08 eV from this one.", "r²SCAN+rVV10_change_in_the_bonds_far_from_them_A": 0.01, "that_change_in_each_layer_from_the_top_A": [0.03, 0.07, 0.02, 0.01, 0.0, 0.0], "solution_energy_eV_per_Hf": {"r²SCAN+rVV10": 0.547, "r²SCAN": 0.529, "PBEsol": 0.519, "LDA": 0.486, "one-shot HSE06": 0.462, "methods_agree_on_the_sign": "yes"}, "change_from_the_undoped_film_in_the_top's_vacuum_over_the_bottom's_eV": {"r²SCAN+rVV10": 0.28, "r²SCAN": 0.28, "PBEsol": 0.27, "LDA": 0.27}, "the_film's_own_edges_eV": {"r²SCAN+rVV10": {"top": {"ionisation_energy": 7.88, "electron_affinity": 5.54}, "bottom": {"ionisation_energy": 7.61, "electron_affinity": 5.26}, "gap": 2.34}, "one-shot HSE06": {"top": {"ionisation_energy": 8.58, "electron_affinity": 4.63}, "bottom": {"ionisation_energy": 8.3, "electron_affinity": 4.35}, "gap": 3.95}}, "r²SCAN+rVV10_sites": [{"what": "Hf", "depth_under_the_top_layer_A": 3.17, "coordination": 5.8, "bond_A": 2.049, "bader_charge_e": 2.63}]}, "in the middle": {"search": "PET-MAD relaxed 176 starts, of which 0 left the phase, and r²SCAN+rVV10 relaxed 2. Of PET-MAD's starts, 2 came from the forms that like dopants or hosts take. The others ended +0.00 eV from this one.", "r²SCAN+rVV10_change_in_the_bonds_far_from_them_A": 0.01, "that_change_in_each_layer_from_the_top_A": [0.01, 0.02, 0.07, 0.02, 0.01, 0.0], "solution_energy_eV_per_Hf": {"r²SCAN+rVV10": 0.586, "r²SCAN": 0.571, "PBEsol": 0.556, "LDA": 0.514, "one-shot HSE06": 0.504, "methods_agree_on_the_sign": "yes"}, "change_from_the_undoped_film_in_the_top's_vacuum_over_the_bottom's_eV": {"r²SCAN+rVV10": -0.22, "r²SCAN": -0.22, "PBEsol": -0.21, "LDA": -0.21}, "the_film's_own_edges_eV": {"r²SCAN+rVV10": {"top": {"ionisation_energy": 7.5, "electron_affinity": 5.25}, "bottom": {"ionisation_energy": 7.72, "electron_affinity": 5.47}, "gap": 2.25}, "one-shot HSE06": {"top": {"ionisation_energy": 8.19, "electron_affinity": 4.33}, "bottom": {"ionisation_energy": 8.41, "electron_affinity": 4.55}, "gap": 3.85}}, "r²SCAN+rVV10_sites": [{"what": "Hf", "depth_under_the_top_layer_A": 6.72, "coordination": 5.9, "bond_A": 2.044, "bader_charge_e": 2.64}]}}, "r²SCAN+rVV10_structure_with_the_dopants_in_the_second_layer": {"cell_A": [[5.901, 0.0, 0.0], [0.0, 6.483, 0.0], [0.0, 0.0, 33.1]], "fractional_positions": {"O": "0.9990 0.0006 0.7887; 0.4990 0.0006 0.7868; 0.2488 0.3126 0.7507; 0.7494 0.3126 0.7507; 0.7494 0.6886 0.7507; 0.2487 0.6886 0.7507; 0.9991 0.0007 0.7122; 0.4991 0.0006 0.7097; 0.4992 0.5003 0.6858; 0.9992 0.5003 0.6853; 0.2629 0.7969 0.6477; 0.7357 0.7969 0.6476; 0.7356 0.2036 0.6476; 0.2628 0.2036 0.6476; 0.9992 0.5003 0.6079; 0.4993 0.5003 0.6073; 0.9992 0.0001 0.5861; 0.4993 0.0001 0.5856; 0.2489 0.3049 0.5472; 0.7496 0.3049 0.5472; 0.2488 0.6953 0.5472; 0.7496 0.6953 0.5472; 0.9992 0.0001 0.5090; 0.4993 0.0002 0.5090; 0.4993 0.4999 0.4866; 0.9993 0.4999 0.4865; 0.7491 0.8049 0.4484; 0.2495 0.8049 0.4484; 0.2495 0.1950 0.4484; 0.7490 0.1950 0.4484; 0.9993 0.5000 0.4095; 0.4993 0.5000 0.4094; 0.4992 0.9997 0.3884; 0.9992 0.9997 0.3884; 0.2493 0.3017 0.3489; 0.7492 0.3017 0.3489; 0.2492 0.6977 0.3489; 0.7491 0.6977 0.3489; 0.4992 0.9997 0.3112; 0.9992 0.9997 0.3112; 0.9993 0.4994 0.2884; 0.4993 0.4994 0.2884; 0.2493 0.8109 0.2468; 0.7494 0.8109 0.2468; 0.7493 0.1878 0.2467; 0.2493 0.1878 0.2467; 0.9993 0.4994 0.2113; 0.4993 0.4994 0.2113", "Ti": "0.2447 0.0007 0.7557; 0.7530 0.0007 0.7557; 0.4991 0.5007 0.7400; 0.9991 0.5006 0.7398; 0.4992 0.0003 0.6559; 0.7469 0.5002 0.6426; 0.2517 0.5003 0.6426; 0.7464 0.0001 0.5505; 0.2522 0.0001 0.5505; 0.4993 0.5001 0.5428; 0.9993 0.5001 0.5426; 0.9994 0.9999 0.4534; 0.4994 0.0000 0.4527; 0.7496 0.4999 0.4448; 0.2498 0.4999 0.4448; 0.2489 0.9999 0.3538; 0.7495 0.9999 0.3538; 0.9992 0.4998 0.3433; 0.4992 0.4998 0.3432; 0.4992 0.9993 0.2572; 0.9992 0.9994 0.2571; 0.2493 0.4993 0.2433; 0.7493 0.4993 0.2433", "Hf": "0.9992 0.0003 0.6521"}}, "run_times": ["a crystal's r²SCAN+rVV10 relaxation in VASP, with steps from PET-MAD (6 atoms): 218 s on 8 vCPUs (AMD EPYC).", "a search of the faces with the learned potential PET-MAD, 4 runs (36 to 72 atoms): 146 to 462 s each on 16 vCPUs (AMD EPYC).", "a film's r²SCAN+rVV10 relaxation in VASP, with steps from PET-MAD, 8 runs (36 to 72 atoms): 900 to 1,929 s each on 16 vCPUs (AMD EPYC, Intel Xeon).", "a search of the dopants' sites with the learned potential PET-MAD, 6 runs (72 atoms): 78 to 138 s each on 32 vCPUs (AMD EPYC, Intel Xeon).", "a search of the dopants' sites with the learned potential PET-MAD, 3 runs (72 atoms): 52 to 59 s each on 8 vCPUs (AMD EPYC).", "a film's single points in VASP, in r²SCAN+rVV10, r²SCAN, PBEsol and the LDA, with Bader's charges by critic2, 4 runs (72 atoms): 1,866 to 3,871 s each on 16 vCPUs (AMD EPYC, Intel Xeon).", "a film's one-shot HSE06 single point in VASP, after one in r²SCAN+rVV10, 4 runs (72 atoms): 2,162 to 3,119 s each on 16 vCPUs (AMD EPYC).", "a crystal's single points in VASP, in r²SCAN+rVV10, r²SCAN, PBEsol and the LDA, with Bader's charges by critic2, 2 runs (6 to 12 atoms): 165 to 170 s each on 8 vCPUs (AMD EPYC).", "a crystal's one-shot HSE06 single point in VASP, after one in r²SCAN+rVV10, 3 runs (6 to 12 atoms): 135 to 351 s each on 8 vCPUs (AMD EPYC).", "a crystal's r²SCAN+rVV10 relaxation in VASP, with steps from PET-MAD (12 atoms): 473 s on 16 vCPUs (AMD EPYC).", "a crystal's single points in VASP, in r²SCAN+rVV10, r²SCAN, PBEsol and the LDA, with Bader's charges by critic2 (12 atoms): 176 s on 16 vCPUs (AMD EPYC)."]}